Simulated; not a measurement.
{"property": "formation energy and charge levels of a defect in a 2D semiconductor or insulator", "host": "monolayer MoS₂ (2H)", "formula": "MoS2", "defect": "an adatom of Pt", "symbol": "Pt_ad", "series": ["Adatoms on monolayer MoS₂, with what is put in changing", "Monolayers with Pt as an adatom, with the host changing", "Pt_ad in monolayer MoS₂, with the biaxial strain changing"], "method": "Plane-wave PAW DFT in our DFT code, on a free-standing monolayer that repeats only in its plane, with no symmetry and no vibrations. r²SCAN+rVV10 made 94 rough relaxations in a cell of 48 sites at one k-point, from different sites, remade bonds, random moves and net spins, and from the lowest neutral shapes among 120 relaxations in the learned potential PET-MAD and in another. r²SCAN+rVV10 relaxed the lowest few at each charge in the main cell of 108 sites at Γ, and HSE06, which has no dispersion here, relaxed the lowest few of those, and each charge's shape at the next. r²SCAN+rVV10 also tried HSE06's lowest. rev-vdW-DF2 relaxed only r²SCAN+rVV10's lowest, or failing that HSE06's. Each of these three functionals has its own lattice, which is held. Forces were brought under 0.025 eV/Å. The charges from −2 to +2 were tried. The screened hybrid is a single point on HSE06's structure. It is r²SCAN with a share of exact exchange that follows the sheet's calculated screening, from 6% at short range to 100% at long range. Spin–orbit coupling is only in the values that name it, which are single points with any moment along the normal. Each listed charge's lowest state in the main cell was tested by our DFT code's search for lower electronic states. A charged cell is corrected to a lone defect by our own form of the dielectric-slab correction (after Komsa and others, Phys. Rev. X 4, 031044), with r²SCAN+rVV10's static polarisabilities and the far atoms' potentials.", "lab_check_and_known_error": "This kind missed its lab check for levels, sites and ionisation energies, and passed it for the type of doping. The levels were measured by tunnelling in Mo and W dichalcogenides on substrates, while these sheets are free, and are themselves uncertain by 0.1 to 0.35 eV. With spin–orbit shifts added, HSE06's one-electron levels missed 21 measured depths by 0.30 eV on average (14% of the gap, against a mark of 10%), mostly by being shallower, and ordered 87% of clearly different pairs rightly. Its charge transition levels missed 12 by 0.29 eV (15%), the screened hybrid's by 0.27 (14%), and both ordered only 55% rightly. HSE06 had the measured type of doping in 24 of 26 cases, and the site, shape or spin in 10 of 14, some of them measured on thicker crystals, and two hosts' ionisation energies missed by 3% on average. Before doubtful measurements were set aside those were 25 of 29, 10 of 15 and, for three hosts, 6%. No formation energy was checked against a measurement. In r²SCAN+rVV10, and mostly in Mo and W dichalcogenides, a cell about twice as large moved formation energies and levels by 0.02 eV on average (under 1% of the mean energy or gap), though a shallow carrier's can move by 0.2. In that functional VASP repeated 49 formation energies to 0.02 eV on average (0.7% of their mean size), and 99 levels to under 0.01 eV (0.3% of the gap). In 59 cases from across this kind, a search with three times the starts found an HSE06 state that was over 0.1 eV lower (4% of a typical gap) at 10 of 195 charges, by up to 0.85 eV, though at none in a Mo or W dichalcogenide.", "definitions": "A defect counts as named while its guests stay near their sites and no other atom leaves its own by most of a bond. Other defects of the same atoms, such as swaps, weren't searched in full. Charge transition levels are thermodynamic, between the lowest shapes and spins found at each charge, and include the weakly screened energy of charging a sheet in vacuum. Of the band gaps, only the screened hybrid's and G₀W₀'s have that energy too, so a level just beyond another method's edge (a negative depth) can be inside a free sheet's gap. The screened hybrid's depths can be a few tenths of an eV too large, as its gap is mostly wider than G₀W₀'s and lacks spin–orbit coupling. A substrate or a dielectric would narrow the gap, and make donors and acceptors shallower. A carrier spreads over the cell if its mean weight on the outer half of the atoms is over 60% of that on all. A charge that is only such a carrier isn't counted, and a method that doesn't hold a charge has no value for its levels. A defect that is positive at mid-gap acts as a donor, and one that is negative as an acceptor, while a neutral one may still be a deep trap. There two charges are given where a level lies within 0.1 eV, and a neutral defect's spread carrier counts as given up. The screening length is 2π times the in-plane polarisability. One-electron levels are Kohn–Sham eigenvalues above that method's valence band, aligned by the far atoms with no charge correction. They're among the ten bands on either side of the last filled one, less those that spread over the cell. Without spin or spin–orbit coupling each holds two electrons. HSE06's solid reservoirs have r²SCAN+rVV10's cells, which are scaled to its own minimum unless they hold layers, chains or molecules. In a limit that is rich in one of the host's elements, the monolayer sets the other's, and no further compound is considered. A method in which the monolayer is unstable against its elements has no such limits. Heights count from the bent sheet, and nearest atoms are in Å from the defect's middle, with z along the normal. Moments are Hirshfeld's. A small v is a vacancy.", "notes": ["HSE06 suits metals poorly, so its formation energies that rest on metallic Pt are less sure, though the levels don't rest on that. In HSE06, r²SCAN+rVV10 and rev-vdW-DF2 that metal has a cohesion of about 4.9, 6.1 and 5.9 eV an atom.", "In HSE06 the level to the charge +2 lies well inside the valence band, and isn't listed.", "At the charge -2, HSE06 didn't hold a further electron at the defect.", "In HSE06 the charge +1 is stable over less than 0.15 eV, which is within the method's error.", "In the screened hybrid the charge -1 is stable over less than 0.15 eV, which is within the method's error."], "host_values": {"lattice_constants_Å": {"HSE06": [3.15], "r²SCAN+rVV10": [3.172], "rev-vdW-DF2": [3.17]}, "bonds_in_HSE06_Å": {"Mo–S": [2.39]}, "band_gap_eV": {"HSE06": 2.22, "screened hybrid": 2.75, "r²SCAN+rVV10": 1.77, "rev-vdW-DF2": 1.73, "r²SCAN+rVV10 with spin–orbit coupling": 1.73, "G₀W₀ from r²SCAN, on HSE06's structure": 2.49}, "valence_band_from_the_vacuum_eV": {"HSE06": -6.38, "screened hybrid": -6.66, "r²SCAN+rVV10": -6.16, "rev-vdW-DF2": -6.16, "r²SCAN+rVV10 with spin–orbit coupling": -6.12}, "static_screening_length_in_r²SCAN+rVV10_Å": 42.2, "formation_energy_eV_per_formula_unit": {"HSE06": -2.92, "r²SCAN+rVV10": -2.78, "rev-vdW-DF2": -2.68}}, "formation_energy_when_neutral_eV": {"from fcc Pt": {"HSE06": 2.61, "r²SCAN+rVV10": 2.99, "rev-vdW-DF2": 2.81}}, "energy_released_as_the_free_neutral_atom_joins_the_sheet_eV": {"HSE06": 2.24, "r²SCAN+rVV10": 3.12, "rev-vdW-DF2": 3.09}, "charge_with_the_Fermi_level_at_mid_gap": {"HSE06": "0", "screened hybrid": "0", "r²SCAN+rVV10": "0", "rev-vdW-DF2": "0"}, "charges_stable_within_the_gap": {"HSE06": [1, 0], "screened hybrid": [1, 0, -1]}, "charge_transition_levels": [{"transition": "(+1/0)", "from_the_vacuum_eV": {"HSE06": -6.37, "screened hybrid": -6.39, "r²SCAN+rVV10": -6.33, "rev-vdW-DF2": -6.4, "r²SCAN+rVV10 with spin–orbit coupling": -6.28}, "above_the_valence_band_eV": {"HSE06": 0.0, "screened hybrid": 0.27, "r²SCAN+rVV10": -0.17, "rev-vdW-DF2": -0.24, "r²SCAN+rVV10 with spin–orbit coupling": -0.16}, "below_the_conduction_band_eV": {"HSE06": 2.22, "screened hybrid": 2.48, "r²SCAN+rVV10": 1.94, "rev-vdW-DF2": 1.96, "r²SCAN+rVV10 with spin–orbit coupling": 1.89}}, {"transition": "(0/-1)", "from_the_vacuum_eV": {"HSE06": -3.81, "screened hybrid": -3.94, "r²SCAN+rVV10": -4.03, "rev-vdW-DF2": -4.15, "r²SCAN+rVV10 with spin–orbit coupling": -4.05}, "above_the_valence_band_eV": {"HSE06": 2.57, "screened hybrid": 2.72, "r²SCAN+rVV10": 2.13, "rev-vdW-DF2": 2.01, "r²SCAN+rVV10 with spin–orbit coupling": 2.08}, "below_the_conduction_band_eV": {"HSE06": -0.34, "screened hybrid": 0.03, "r²SCAN+rVV10": -0.36, "rev-vdW-DF2": -0.28, "r²SCAN+rVV10 with spin–orbit coupling": -0.35}}], "agreement_of_the_methods": "HSE06, r²SCAN+rVV10 and rev-vdW-DF2 agree on the sign of the formation energy from the elements, and span 0.38 eV, or 13% of the largest. HSE06, screened hybrid, r²SCAN+rVV10 and rev-vdW-DF2 agree on its charge at mid-gap. From the vacuum, the 4 functionals' (+1/0) levels span 0.07 eV, or 3% of HSE06's gap. From the vacuum, the 4 functionals' (0/-1) levels span 0.34 eV, or 15% of HSE06's gap.", "states": [{"charge": 1, "method": "HSE06", "net_spin_μB": 1, "structure": "One Pt lies 1.26 Å beyond the sheet's outer plane of atoms, in line with a site of Mo along the normal, with 3 S at 2.31 Å and 1 Mo at 2.73 Å.", "largest_moments_μB": ["Pt 0.32", "Mo 0.07", "Mo 0.07", "Mo 0.06", "Mo 0.06", "S 0.06", "S 0.06"], "Bader_charges_e": ["Pt +0.16"], "one_electron_levels_in_the_gap_eV": {"HSE06": ["2.06: up, empty, 46% on Mo, 30% on Pt, 24% on S", "0.56: down, empty, 39% on Mo, 36% on S, 25% on Pt"], "r²SCAN+rVV10 with spin–orbit coupling": ["0.00: filled", "0.17: empty", "1.50: empty", "1.64: empty"]}, "charge_correction_eV": 0.83, "nearest_atoms": ["Pt 0.00 0.00 2.87", "S 0.01 1.95 1.63", "S -1.68 -0.98 1.63", "S 1.70 -0.98 1.64", "Mo 0.01 0.00 0.14"]}, {"charge": 0, "method": "HSE06", "net_spin_μB": 0, "structure": "One Pt lies 1.23 Å beyond the sheet's outer plane of atoms, in line with a site of Mo along the normal, with 3 S at 2.29 Å and 1 Mo at 2.72 Å.", "Bader_charges_e": ["Pt +0.05"], "one_electron_levels_in_the_gap_eV": {"HSE06": ["0.10 (×2): filled, 47% on Mo, 28% on S, 25% on Pt", "0.18: filled, 44% on Mo, 36% on S, 20% on Pt"], "r²SCAN+rVV10 with spin–orbit coupling": ["0.14 (×2): filled", "0.26 (×2): filled"]}, "nearest_atoms": ["Pt 0.00 0.00 2.84", "S 0.00 1.97 1.67", "S -1.70 -0.99 1.67", "S 1.71 -0.99 1.67", "Mo 0.00 0.00 0.12"]}, {"charge": -1, "method": "HSE06", "net_spin_μB": 1, "structure": "One Pt lies 1.30 Å beyond the sheet's outer plane of atoms, in line with a site of Mo along the normal, with 3 S at 2.29 Å and 1 Mo at 2.82 Å.", "largest_moments_μB": ["Mo 0.39", "Pt 0.35"], "Bader_charges_e": ["Pt -0.11"], "one_electron_levels_in_the_gap_eV": {"HSE06": ["0.23: up, filled, 37% on Mo, 33% on S, 30% on Pt", "0.39 (×2): up, filled, 40% on Pt, 32% on Mo, 28% on S", "1.96: up, filled, 48% on Mo, 27% on Pt, 25% on S", "0.51 (×3): down, filled, 36% on Pt, 33% on Mo, 30% on S"], "r²SCAN+rVV10 with spin–orbit coupling": ["0.20: filled", "0.25: filled", "0.42: filled", "0.59 (×3): filled", "1.60: filled"]}, "charge_correction_eV": 0.8, "nearest_atoms": ["Pt 0.00 0.00 2.91", "S 0.00 1.93 1.67", "S 1.67 -0.96 1.67", "S -1.67 -0.96 1.67", "Mo 0.00 0.00 0.09"]}], "lowest_neutral_shapes_of_the_search": [{"method": "r²SCAN+rVV10, roughly, in the small cell", "above_the_lowest_eV": 0.0, "net_spin_μB": 0, "structure": "One Pt lies 1.19 Å beyond the sheet's outer plane of atoms, in line with a site of Mo along the normal, with 3 S at 2.28 Å and 1 Mo at 2.71 Å."}, {"method": "r²SCAN+rVV10, roughly, in the small cell", "above_the_lowest_eV": 0.44, "net_spin_μB": 0, "structure": "One Pt lies 2.02 Å beyond the sheet's outer plane of atoms, in line with a site of S along the normal, with 1 S at 2.06 Å."}, {"method": "r²SCAN+rVV10, roughly, in the small cell", "above_the_lowest_eV": 0.62, "net_spin_μB": 0, "structure": "One Pt lies 1.40 Å beyond the sheet's outer plane of atoms, in a hollow, with 3 S at 2.31 Å and 3 Mo at 3.47 Å."}], "run_times": ["r²SCAN+rVV10 single point in our DFT code (48 atoms): 16 s on 4 vCPUs (AMD EPYC).", "r²SCAN+rVV10 rough relaxations of the search, up to eight in turn, in our DFT code, 18 runs (49 atoms): 55 to 2,850 s each on 4 vCPUs (AMD EPYC, Intel Xeon).", "relaxations with a learned potential, and not DFT (49 atoms): 8 s on one shared H100.", "relaxations with the learned potential PET-MAD, and not DFT (49 atoms): 144 s on 16 vCPUs (AMD EPYC).", "r²SCAN+rVV10 single point in our DFT code, 6 runs (108 to 109 atoms): 28 to 102 s each on 16 vCPUs (AMD EPYC, Intel Xeon).", "r²SCAN+rVV10 relaxation in our DFT code, 11 runs (109 atoms): 60 to 446 s each on 16 vCPUs (AMD EPYC, Intel Xeon).", "HSE06 single point in our DFT code (108 atoms): 13 s on one H200.", "HSE06 relaxation in our DFT code, 2 runs (109 atoms): 14 to 20 s each on one H200.", "HSE06 relaxation in our DFT code, 2 runs (109 atoms): 12 to 32 s each on one H100.", "HSE06 relaxation in our DFT code (109 atoms): 178 s on 16 vCPUs (AMD EPYC).", "HSE06 search for a lower electronic state in our DFT code (109 atoms): 103 s on one H100.", "r²SCAN+rVV10 search for a lower electronic state in our DFT code, 4 runs (109 atoms): 183 to 795 s each on 16 vCPUs (AMD EPYC).", "screened hybrid single point in our DFT code (108 atoms): 24 s on one H200.", "screened hybrid single point with a search for a lower electronic state in our DFT code, 2 runs (109 atoms): 50 to 129 s each on one H100.", "rev-vdW-DF2 single point in our DFT code (108 atoms): 21 s on 16 vCPUs (AMD EPYC).", "rev-vdW-DF2 relaxation with a search for a lower electronic state in our DFT code, 4 runs (109 atoms): 52 to 450 s each on 16 vCPUs (AMD EPYC, Intel Xeon).", "r²SCAN+rVV10 spin–orbit single point in our DFT code (108 atoms): 11 s on one H200.", "r²SCAN+rVV10 spin–orbit single point with a search for a lower electronic state in our DFT code, 3 runs (109 atoms): 20 to 39 s each on one H100.", "HSE06 search for a lower electronic state in our DFT code, 3 runs (109 atoms): 34 to 41 s each on one H200.", "screened hybrid single point with a search for a lower electronic state in our DFT code, 2 runs (109 atoms): 44 to 105 s each on one H200.", "r²SCAN+rVV10 spin–orbit single point with a search for a lower electronic state in our DFT code (109 atoms): 20 s on one H200."]}